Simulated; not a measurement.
{"formula": "SrScSb", "space_group": "P4/nmm", "property": "a calculation that gave no result", "of": {"calculation": "magnetocrystalline anisotropy", "settings": {"functional": "r2SCAN", "self-consistent": false}}, "method": {"name": "magnetocrystalline anisotropy, for the crystal as relaxed in r²SCAN+rVV10", "program": "dft"}, "notes": ["The remaining notes are on the crystal's structure and ground state.", "r²SCAN+rVV10 can give a metal moments that are too large, or that the real one lacks, and can choose the wrong order."], "structure": {"origin_choice": 2, "cell": {"a": 4.599, "c": 8.46}, "sites": [["Sr", "2c", 0.25, 0.25, 0.3492], ["Sc", "2a", 0.75, 0.25, 0], ["Sb", "2c", 0.25, 0.25, 0.7603]], "relaxed_in": "r²SCAN+rVV10", "starting_structure": "a calculated one from the Alexandria database"}, "ground_state": {"method": "r²SCAN+rVV10", "program": "dft", "energy_above_hull_meV_per_atom": 60, "magnetic_order": "ferromagnetic"}, "notes_on_the_results": {"notes": ["The anisotropy is not settled, since the spins' response to spin–orbit coupling could not be solved."]}, "run_times": {"this_calculation": ["r²SCAN single point with force-theorem magnetic anisotropy, stopped by an error (6 atoms, 216 k-points, spin-polarised): 42 s on 16 vCPUs (Intel Xeon)."]}}